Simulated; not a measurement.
{"series": "Ions by the loss of NCO from AlMeₙ(NCO), in the gas", "what_changes": "the number of Me ligands, n", "about": "These values are gathered from the members' own records, and the series may have further members that aren't given here. A pair of members is compared in the methods that have both. The methods disagree on it if two put it in opposite orders, each by more than any stated margin, and it's otherwise too close to tell if one is within that margin. Signs are counted likewise. A percentage is null where the mean size is within the margin. Agreement between methods doesn't show that they're right.", "quantities": [{"quantity": "the threshold at 0 K of dissociative attachment, with the electron on what is lost, in eV", "methods_and_checks": ["A threshold is the least energy that an electron has to bring for the parts at rest, with no barrier or resonance calculated, and a negative one means that the step gives out energy. Single points in PySCF, in a triple-zeta basis with diffuse functions (quadruple zeta for CCSD(T)), on ωB97X-D3(BJ) structures, with a shared spin–orbit shift and, unless the value is vertical, zero-point energy. A member may never have been made. Each ion has the lowest form that any start reached. Other isomers weren't searched for, and may lie lower. Thresholds of attachment aren't checked against measurements."], "members": [{"member": "e⁻ + Al(NCO) → Al + NCO⁻", "ωB97M-V": 1.86, "PBE0-D3(BJ)": 1.77, "r²SCAN-D4": 1.79, "B2GP-PLYP-D3(BJ)": 1.79, "CCSD(T)": 1.71}, {"member": "e⁻ + AlMe(NCO) → AlMe + NCO⁻", "ωB97M-V": 0.13, "PBE0-D3(BJ)": 0.46, "r²SCAN-D4": 0.65, "B2GP-PLYP-D3(BJ)": 0.32, "CCSD(T)": 0.15}, {"member": "e⁻ + AlMe2(NCO) → AlMe2 + NCO⁻", "ωB97M-V": 2.04, "PBE0-D3(BJ)": 1.91, "r²SCAN-D4": 1.93, "B2GP-PLYP-D3(BJ)": 1.97, "CCSD(T)": 1.92}], "agreement": {"margin": 0.05, "all methods": {"on_each_member's_sign": {"agree": 3, "disagree": 0}, "on_each_pair's_order": {"agree": 3, "disagree": 0}}, "PBE0-D3(BJ) against ωB97M-V": {"on_each_member's_sign": {"agree": 3, "disagree": 0}, "on_each_pair's_order": {"agree": 3, "disagree": 0}, "mean_difference": 0.0367, "mean_absolute_difference_as_percent_of_the_mean_size": 13.6, "mean_absolute_difference_in_changes_between_members_as_percent_of_their_mean_size": 24.1}, "r²SCAN-D4 against ωB97M-V": {"on_each_member's_sign": {"agree": 3, "disagree": 0}, "on_each_pair's_order": {"agree": 3, "disagree": 0}, "mean_difference": 0.113, "mean_absolute_difference_as_percent_of_the_mean_size": 17.4, "mean_absolute_difference_in_changes_between_members_as_percent_of_their_mean_size": 33.0}, "B2GP-PLYP-D3(BJ) against ωB97M-V": {"on_each_member's_sign": {"agree": 3, "disagree": 0}, "on_each_pair's_order": {"agree": 3, "disagree": 0}, "mean_difference": 0.0167, "mean_absolute_difference_as_percent_of_the_mean_size": 8.2, "mean_absolute_difference_in_changes_between_members_as_percent_of_their_mean_size": 13.6}, "CCSD(T) against ωB97M-V": {"on_each_member's_sign": {"agree": 3, "disagree": 0}, "on_each_pair's_order": {"agree": 3, "disagree": 0}, "mean_difference": -0.0833, "mean_absolute_difference_as_percent_of_the_mean_size": 7.2, "mean_absolute_difference_in_changes_between_members_as_percent_of_their_mean_size": 8.9}}}, {"quantity": "the threshold at 0 K of dissociative ionisation, in eV", "methods_and_checks": ["A threshold is the least energy that an electron has to bring for the parts at rest, with no barrier or resonance calculated, and a negative one means that the step gives out energy. Single points in PySCF, in a triple-zeta basis with diffuse functions (quadruple zeta for CCSD(T)), on ωB97X-D3(BJ) structures, with a shared spin–orbit shift and, unless the value is vertical, zero-point energy. A member may never have been made. Each ion has the lowest form that any start reached. Other isomers weren't searched for, and may lie lower. The check that follows covers only the members that are marked as within it. On 16 measured thresholds of dissociative ionisation (of halomethanes, three hydrides and three carbonyls), ωB97M-V is off by a mean of 0.25 eV (2.1%), which passes the limit of 3% that was set beforehand, as do its trends."], "members": [{"member": "e⁻ + Al(NCO) → Al⁺ + NCO + 2 e⁻", "ωB97M-V": 11.0, "PBE0-D3(BJ)": 11.27, "r²SCAN-D4": 11.3, "B2GP-PLYP-D3(BJ)": 11.26, "CCSD(T)": 11.26}, {"member": "e⁻ + AlMe(NCO) → AlMe⁺ + NCO + 2 e⁻", "ωB97M-V": 11.35, "PBE0-D3(BJ)": 11.52, "r²SCAN-D4": 11.55, "B2GP-PLYP-D3(BJ)": 11.59, "CCSD(T)": 11.58}, {"member": "e⁻ + AlMe2(NCO) → AlMe2⁺ + NCO + 2 e⁻", "ωB97M-V": 11.52, "PBE0-D3(BJ)": 11.52, "r²SCAN-D4": 11.54, "B2GP-PLYP-D3(BJ)": 11.67, "CCSD(T)": 11.67}], "agreement": {"margin": 0.05, "all methods": {"on_each_member's_sign": {"agree": 3, "disagree": 0}, "on_each_pair's_order": {"agree": 2, "disagree": 0, "too_close_to_tell": 1}}, "PBE0-D3(BJ) against ωB97M-V": {"on_each_member's_sign": {"agree": 3, "disagree": 0}, "on_each_pair's_order": {"agree": 2, "disagree": 0, "too_close_to_tell": 1}, "mean_difference": 0.147, "mean_absolute_difference_as_percent_of_the_mean_size": 1.3, "mean_absolute_difference_in_changes_between_members_as_percent_of_their_mean_size": 51.9}, "r²SCAN-D4 against ωB97M-V": {"on_each_member's_sign": {"agree": 3, "disagree": 0}, "on_each_pair's_order": {"agree": 2, "disagree": 0, "too_close_to_tell": 1}, "mean_difference": 0.173, "mean_absolute_difference_as_percent_of_the_mean_size": 1.5, "mean_absolute_difference_in_changes_between_members_as_percent_of_their_mean_size": 53.8}, "B2GP-PLYP-D3(BJ) against ωB97M-V": {"on_each_member's_sign": {"agree": 3, "disagree": 0}, "on_each_pair's_order": {"agree": 3, "disagree": 0}, "mean_difference": 0.217, "mean_absolute_difference_as_percent_of_the_mean_size": 1.9, "mean_absolute_difference_in_changes_between_members_as_percent_of_their_mean_size": 21.2}, "CCSD(T) against ωB97M-V": {"on_each_member's_sign": {"agree": 3, "disagree": 0}, "on_each_pair's_order": {"agree": 3, "disagree": 0}, "mean_difference": 0.213, "mean_absolute_difference_as_percent_of_the_mean_size": 1.9, "mean_absolute_difference_in_changes_between_members_as_percent_of_their_mean_size": 21.2}}}, {"quantity": "the threshold at 0 K of dissociative attachment, with the electron on what remains, in eV", "methods_and_checks": ["A threshold is the least energy that an electron has to bring for the parts at rest, with no barrier or resonance calculated, and a negative one means that the step gives out energy. Single points in PySCF, in a triple-zeta basis with diffuse functions (quadruple zeta for CCSD(T)), on ωB97X-D3(BJ) structures, with a shared spin–orbit shift and, unless the value is vertical, zero-point energy. A member may never have been made. Each ion has the lowest form that any start reached. Other isomers weren't searched for, and may lie lower. Thresholds of attachment aren't checked against measurements."], "members": [{"member": "e⁻ + Al(NCO) → Al⁻ + NCO", "ωB97M-V": 5.03, "PBE0-D3(BJ)": 4.68, "r²SCAN-D4": 4.56, "B2GP-PLYP-D3(BJ)": 5.08, "CCSD(T)": 4.86}, {"member": "e⁻ + AlMe2(NCO) → AlMe2⁻ + NCO", "ωB97M-V": 4.6, "PBE0-D3(BJ)": 4.55, "r²SCAN-D4": 4.56, "B2GP-PLYP-D3(BJ)": 4.76, "CCSD(T)": 4.52}], "agreement": {"margin": 0.05, "all methods": {"on_each_member's_sign": {"agree": 2, "disagree": 0}, "on_each_pair's_order": {"agree": 0, "disagree": 0, "too_close_to_tell": 1}}, "PBE0-D3(BJ) against ωB97M-V": {"on_each_member's_sign": {"agree": 2, "disagree": 0}, "on_each_pair's_order": {"agree": 1, "disagree": 0}, "mean_difference": -0.2, "mean_absolute_difference_as_percent_of_the_mean_size": 4.2, "mean_absolute_difference_in_changes_between_members_as_percent_of_their_mean_size": 69.8}, "r²SCAN-D4 against ωB97M-V": {"on_each_member's_sign": {"agree": 2, "disagree": 0}, "on_each_pair's_order": {"agree": 0, "disagree": 0, "too_close_to_tell": 1}, "mean_difference": -0.255, "mean_absolute_difference_as_percent_of_the_mean_size": 5.3, "mean_absolute_difference_in_changes_between_members_as_percent_of_their_mean_size": 100.0}, "B2GP-PLYP-D3(BJ) against ωB97M-V": {"on_each_member's_sign": {"agree": 2, "disagree": 0}, "on_each_pair's_order": {"agree": 1, "disagree": 0}, "mean_difference": 0.105, "mean_absolute_difference_as_percent_of_the_mean_size": 2.2, "mean_absolute_difference_in_changes_between_members_as_percent_of_their_mean_size": 25.6}, "CCSD(T) against ωB97M-V": {"on_each_member's_sign": {"agree": 2, "disagree": 0}, "on_each_pair's_order": {"agree": 1, "disagree": 0}, "mean_difference": -0.125, "mean_absolute_difference_as_percent_of_the_mean_size": 2.6, "mean_absolute_difference_in_changes_between_members_as_percent_of_their_mean_size": 20.9}}}]}